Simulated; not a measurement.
{"formula": "HfSi2O6", "space_group": "C2/c", "property": "Seebeck coefficient against doping and temperature", "of": {"carriers": "electrons"}, "method": {"name": "Boltzmann equation at a constant relaxation time, on r²SCAN's bands with spin–orbit coupling", "program": "The DFT code and BoltzTraP2 26.3.1", "known_error": "In our only tests with gaps over 1 eV in r²SCAN, on three oxides and TiCoSb, whose gaps reach 2.2 eV, it fell short of all 14 measured coefficients, typically by a third."}, "notes": ["BoltzTraP2 interpolated the bands from 215 k-points that symmetry leaves distinct, and misses further points near the edges by about 1 meV.", "Each mass is that of one parabolic band with as many electrons and the same conductivity or Seebeck coefficient.", "The values without an axis are for grains of all orientations side by side. In so low a symmetry the axes are the conductivity's principal ones, which are found anew at each doping and temperature.", "While one sign of carrier conducts, the coefficient depends on how the relaxation time changes with energy, and not on its length. The second set of values has scattering in proportion to the density of states, which in doped crystals missed measurements by more, nearly always falling short, and sometimes had the wrong sign.", "Doping only moves the Fermi level in the static crystal's bands, which is crude at 10²¹ per cm³. Phonon drag and polarons are left out, and whether the crystal can be so doped or so heated isn't calculated.", "The remaining notes are on the crystal's structure and ground state.", "The gap in r²SCAN is typically 20 to 30% too narrow, by our tests."], "caution": "Some of these results are doubtful; see the notes after them.", "values": {"net_doping_per_cm3": [1e+18, 1e+19, 1e+20, 1e+21], "seebeck_coefficient_microvolt_per_K": {"300 K": [-760, -562, -364, -167], "600 K": [-811, -613, -414, -215], "900 K": [-835, -636, -438, -238]}, "seebeck_coefficient_with_scattering_by_density_of_states_microvolt_per_K": {"300 K": [-731, -533, -335, -147], "600 K": [-808, -610, -412, -217], "900 K": [-840, -642, -443, -245]}, "seebeck_coefficient_by_axis_microvolt_per_K": {"best conducting": {"300 K": [-759, -560, -362, -166], "600 K": [-811, -612, -414, -215], "900 K": [-834, -636, -437, -237]}, "second": {"300 K": [-752, -554, -355, -159], "600 K": [-822, -623, -425, -224], "900 K": [-843, -644, -446, -245]}, "third": {"300 K": [-778, -580, -382, -184], "600 K": [-804, -606, -407, -208], "900 K": [-829, -631, -432, -232]}}, "conductivity_over_relaxation_time_1e18_per_ohm_m_s": {"300 K": [0.0044, 0.044, 0.43, 3.8], "600 K": [0.0028, 0.028, 0.28, 2.6], "900 K": [0.0021, 0.021, 0.21, 2.0]}, "conductivity_over_relaxation_time_by_axis_1e18_per_ohm_m_s": {"best conducting": {"300 K": [0.0091, 0.091, 0.9, 7.9], "600 K": [0.0058, 0.058, 0.57, 5.3], "900 K": [0.0043, 0.043, 0.43, 4.1]}, "second": {"300 K": [0.0022, 0.022, 0.21, 1.8], "600 K": [0.0013, 0.013, 0.13, 1.2], "900 K": [0.001, 0.01, 0.1, 0.97]}, "third": {"300 K": [0.0018, 0.018, 0.18, 1.7], "600 K": [0.0013, 0.013, 0.13, 1.2], "900 K": [0.00095, 0.0095, 0.095, 0.88]}}, "fermi_level_above_the_conduction_band_bottom_eV": {"300 K": [-0.18, -0.12, -0.06, 0.01], "600 K": [-0.41, -0.29, -0.17, -0.04], "900 K": [-0.65, -0.47, -0.29, -0.1]}, "conductivity_mass_in_electron_masses": {"300 K": [6.5, 6.5, 6.5, 7.4], "600 K": [10, 10, 10, 11], "900 K": [13, 13, 14, 14]}, "seebeck_mass_in_electron_masses": {"300 K": [7.9, 7.9, 7.8, 7.2], "600 K": [5.9, 5.9, 5.8, 5.5], "900 K": [4.7, 4.7, 4.7, 4.4]}, "highest_power_factor_over_relaxation_time_1e10_W_per_m_K2_s": {"300 K": 11, "600 K": 12, "900 K": 11}, "doping_at_that_power_factor_per_cm3": {"300 K": 8e+20, "600 K": 1e+21, "900 K": 1e+21}, "seebeck_coefficient_at_that_power_factor_microvolt_per_K": {"300 K": -187, "600 K": -215, "900 K": -238}, "gap_of_these_bands_eV": 6.19}, "structure": {"cell": {"a": 9.849, "b": 9.137, "c": 5.371, "beta": 109.33}, "sites": [["Hf", "4e", 0, 0.115, 0.25], ["Si", "8f", 0.2007, 0.4198, 0.2427], ["O", "8f", 0.1218, 0.0649, 0.6413], ["O", "8f", 0.1443, 0.2534, 0.212], ["O", "8f", 0.1441, 0.4996, 0.9589]], "relaxed_in": "r²SCAN", "starting_structure": "a calculated one from the Alexandria database"}, "ground_state": {"method": "r²SCAN", "program": "dft", "energy_above_hull_meV_per_atom": 50, "magnetic_order": "none"}, "notes_on_the_results": {"notes": ["The electrons are so heavy that they may hop rather than move in bands, which the calculation assumes.", "The bands have a gap of 6.19 eV, against a gap of 6.22 eV without spin–orbit coupling.", "Within 0.3 eV of their bottom, the conduction bands have minima at a point near k = (0.37, 0.2, −0.35) (2 valleys), at the zone-boundary point k = (1, 0, −0.5) (one valley, 0.08 eV higher), at the zone-boundary point k = (1, 0, 0) (one valley, 0.18 eV higher) and at the zone-boundary point k = (0.5, 0.5, 0) (2 valleys, 0.18 eV higher). Here k is in the reciprocal axes of the conventional cell. Valleys with a barrier of under 15 meV between them count as one.", "The highest power factor is sought among the dopings of 10¹⁷ to 10²¹ per cm³ that give the coefficient the carriers' own sign, and leave the Fermi level within 0.5 eV of the gap. At 600 and 900 K it is still rising at one of those limits."]}, "run_times": {"this_property": ["r²SCAN+SOC single point with band energies, 2 runs (18 atoms, 45 k-points): 23 s (bands at 51 k-points) and 60 s (bands at 204 k-points) on 16 vCPUs (AMD EPYC).", "BoltzTraP2, band interpolation and Boltzmann transport (18 atoms, 17 bands, 215 irreducible k-points): 7 s on 4 vCPUs (Intel Xeon).", "BoltzTraP2, band interpolation and search for valleys (18 atoms, 17 bands, 215 irreducible k-points): 3 s on 4 vCPUs (Intel Xeon).", "Together these used 23 vCPU-minutes."]}}